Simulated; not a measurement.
{"formula": "Pd8AuAl2", "space_group": "C2/m", "property": "optical response and colour of a metal", "method": {"name": "r²SCAN", "program": "dft", "known_error": "In our tests on 21 metals, its reflectance near 633 nm missed the measured one by 4 percentage points in the median, but by 19 to 28 in copper, TiN and AuAl₂, and in an earlier test by 38 in VN."}, "notes": ["The spectrum is that of independent particles, without local fields or spin–orbit coupling. The free electrons' damping isn't calculated, but taken as 0.1 eV. The transitions between bands are smeared by 0.1 eV, and their lifetimes, which would smooth peaks and dips, are left out.", "A reflectance is a flat surface's at normal incidence, and the colour is that of its mirror reflection in daylight. They and ε are means over polarisations. The film is free-standing and has that mean ε, and the sunlight is AM1.5G. The sphere is far smaller than the wavelength, and a value for a range is a mean over photon energy.", "The lowest plasmon is taken as the first energy at which ε₁ rises through zero with an ε₂ under 2, or under 5 if that zero is sharp."], "structure": {"cell": {"a": 13.714, "b": 4.018, "c": 6.298, "beta": 109.33}, "sites": [["Pd", "4i", 0.1061, 0, 0.4702], ["Pd", "4i", 0.1802, 0, 0.9256], ["Pd", "4i", 0.3459, 0, 0.7799], ["Pd", "4i", 0.4556, 0, 0.2739], ["Au", "2a", 0, 0, 0], ["Al", "4i", 0.2805, 0, 0.3422]], "relaxed_in": "r²SCAN", "starting_structure": "a calculated one from the Alexandria database"}, "values": {"unscreened_plasma_energy_of_free_electrons_eV": 4.91, "least_unscreened_plasma_energy_over_polarisations_eV": 4.31, "polarisation_of_plasmon_and_onset": "in the direction in which the crystal conducts best", "lowest_plasmon_eV": null, "interband_onset_eV": null, "reflectance_percent": {"450 nm": 55, "550 nm": 60, "633 nm": 64, "650 nm": 64}, "permittivity_at_633_nm": {"ε1": -9.0, "ε2": 18}, "interband_ε2": {"0.5 eV": 59, "0.75 eV": 49, "1 eV": 44, "1.25 eV": 31, "1.5 eV": 25, "2 eV": 17, "3 eV": 10, "5 eV": 5.0}, "plasmonic_quality_−ε1/ε2_at_633_nm": 0.51, "colour_CIELAB": {"L*": 82, "a*": 1, "b*": 5, "C*": 5}, "sunlight_absorbed_by_an_opaque_piece_percent": 34, "daylight_through_a_10_nm_film_percent": 27, "width_of_hyperbolic_range_eV": 0.0, "absorption_of_a_small_sphere_in_water_um2_per_um3": {"400 to 700 nm": 20, "700 to 1350 nm": 4.4}, "mean_interband_ε2_from_800_to_2500_nm": 40}, "ground_state": {"method": "r²SCAN", "program": "dft", "energy_above_hull_meV_per_atom": 0, "magnetic_order": "none"}, "notes_on_the_results": {"notes": ["The free electrons' plasma energy is 4.91 eV (5.3 along c, 5.0 perpendicular to the bc plane and 4.3 along b). The plasmon is given for light polarised in the direction in which the crystal conducts best. That polarisation's ε₁ first rises through zero at 6.37 eV, but with an ε₂ of 4.0 that is too damped to count as a plasmon. With such a loss a zero counts only if its width is under a fifth of its energy, and this one's width is more than that energy. That polarisation has no plasmon up to 24 eV.", "For light polarised in the direction in which the crystal conducts best, the ε₂ of the transitions between bands is already over 1 at 0.3 eV, the lowest energy that is looked at, so no onset is given.", "At 633 nm, depending on the polarisation, the reflectance runs from 62 to 66%, a contrast of 4 points.", "The absorption of a small sphere of it in water has no strong, clear peak between 0.5 and 5 eV, but rises to 81 μm² per μm³ by 5 eV. The sphere's plasmon needs ε₁ near −3.5 and a small ε₂.", "From 5.21 eV to 6.58 eV, ε₁ is negative for one polarisation and positive for another. But to count as hyperbolic it has to be larger in size than ε₂ in both, and no such range is 0.05 eV wide. Within that stretch it comes nearest at 5.40 eV, where ε is −1.1 + 5.1i at 49° from a and 0.28 + 4.9i at 29° from c."]}, "run_times": {"this_property": ["r²SCAN single point with independent-particle optics (11 atoms, 432 k-points, 177 bands, k·p interpolation between the k-points): 87 s on 16 vCPUs (AMD EPYC)."]}}